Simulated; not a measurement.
{"formula": "Cu2TeS3", "space_group": "Cc", "property": "relaxed structure and formation energy", "method": {"name": "r²SCAN", "program": "dft", "known_error": "On compounds other than oxides and halides in our tests, it missed measured formation enthalpies by 0.06 eV per atom and volumes by 1.6% on average. Its competing phases and elements may have used any of our builds. Put on one zero, their energies agreed within 0.13 meV per atom in nine of ten, but about one magnetic run in fifty ended in another state."}, "notes": ["A learned potential took the relaxation's first steps, and DFT finished it. No distortion of lower symmetry was looked for, except any that an order of spins or orbitals brings, so the crystal may be unstable against one.", "The values with spin–orbit coupling rest on a further run, with no atom moved. All the others leave it out.", "The hull is built from a list of measured and predicted phases of these elements, in the same method. Most of those were relaxed by a learned potential and then loosely by DFT, which in a few left the potential's cell as it was.", "In our tests the cohesive energies of 22 transition metals missed by 0.4 eV per atom on average, and a compound carries its elements' errors in proportion.", "A label such as Cu1 counts that element's sites, in the structure's order.", "The formation energy is relative to fcc Cu, trigonal Te and orthorhombic S₈.", "Our list of phases has no other structure of this formula, so none was compared.", "r²SCAN puts Cu's and Ag's filled d levels too high, so such a compound's gap is typically 0.6 to 1.1 eV too narrow, and can close."], "structure": {"cell": {"a": 6.412, "b": 10.98, "c": 7.232, "beta": 108.11}, "sites": [["Cu", "4a", 0, 0.0588, 0], ["Cu", "4a", 0.0409, 0.2603, 0.5118], ["Te", "4a", 0.0145, 0.3691, 0.975], ["S", "4a", 0.3651, 0.058, 0.04], ["S", "4a", 0.4012, 0.3977, 0.1589], ["S", "4a", 0.4087, 0.281, 0.6783]], "relaxed_in": "r²SCAN", "before_relaxation": {"source": "a calculated one from the Alexandria database", "space_group": "Cc", "cell": {"a": 6.48, "b": 11.069, "c": 7.271, "beta": 108.49}, "sites": [["Cu", "4a", 0, 0.0604, 0], ["Cu", "4a", 0.0374, 0.2593, 0.5103], ["Te", "4a", 0.0111, 0.3702, 0.9711], ["S", "4a", 0.3643, 0.0596, 0.042], ["S", "4a", 0.4005, 0.3983, 0.1555], ["S", "4a", 0.4052, 0.2804, 0.6743]]}}, "values": {"formation_energy_eV_per_atom": -0.138, "energy_above_hull_meV_per_atom": 57, "cohesive_energy_eV_per_atom": 3.29, "band_gap_eV": 0.85, "gap_is_direct": false, "least_direct_gap_eV": 1.11, "density_g_per_cm3": 4.82, "volume_Å3_per_atom": 20.16, "magnetic_order": "none", "formation_energy_with_spin_orbit_eV_per_atom": -0.133, "band_gap_with_spin_orbit_eV": 0.78, "least_direct_gap_with_spin_orbit_eV": 1.03, "dimensions_of_bonding": 3, "is_polar": true, "nearest_neighbours_Å": {"Cu–S": 2.27, "Te–S": 2.39}, "neighbours": {"Cu1": "4 S at 2.27 to 2.40 Å [CuS₄, with angles of 94 to 130°]", "Cu2": "4 S at 2.30 to 2.35 Å [CuS₄ tetrahedron, angles 103 to 123°]", "Te": "3 S (1 at 2.39 and 2 at 2.44 Å) [TeS₃ trigonal pyramid]", "S1": "2 Cu at 2.27 and 2.33 Å and 1 Te at 2.39 Å", "S2": "3 Cu (1 at 2.30, 1 at 2.35 and 1 at 2.40 Å) and 1 Te at 2.44 Å", "S3": "3 Cu (1 at 2.30, 1 at 2.34 and 1 at 2.36 Å) and 1 Te at 2.44 Å"}, "shortest_distances_of_other_pairs_Å": {"Cu–Cu": 3.51}, "lowest_mixture_of_other_formulas": [{"formula": "CuS", "space_group": "R-3m", "share_of_atoms": 0.667, "formation_energy_eV_per_atom": -0.293, "structure_is_from": "our own calculations"}, {"formula": "S", "share_of_atoms": 0.167}, {"formula": "Te", "share_of_atoms": 0.167}], "energy_above_that_mixture_meV_per_atom": 57}, "notes_on_the_results": {"notes": ["Through its 4 S, each Cu shares corners with 7 Cu (Cu–S–Cu 98 to 130°) and 4 Te. Through its 3 S, Te shares corners with 8 Cu.", "The CuS in the mixture lies 8 meV per atom below a measured form, which is in space group P6_3/mmc (COD 9009723).", "The relaxed crystal is itself among the listed phases, one built by analogy with a form of Ag₂TeS₃.", "No moments survive from a start with parallel spins.", "The band gap is indirect, from Γ to a point near k = (0.73, 0, −0.37). The least direct gap lies at a point near k = (0.37, 1, −0.3). Here k is in the reciprocal axes of the conventional cell."]}, "run_times": {"relaxation_and_ground_state": ["The learned potential PET-MAD, first guess at the structure, which DFT may not use (12 atoms): 11 s on 4 vCPUs (Intel Xeon).", "r²SCAN single point, 4 runs (12 atoms): from 15 s (48 k-points) to 42 s (192 k-points) on 4 vCPUs (AMD EPYC), summing to 2.0 min.", "r²SCAN relaxation (12 atoms, 100 k-points, 7 steps): 22 s on 16 vCPUs (AMD EPYC).", "r²SCAN single point with band energies (12 atoms, 100 k-points, bands at 161 k-points): 44 s on 16 vCPUs (AMD EPYC).", "r²SCAN single point with band energies, 2 runs (12 atoms, 100 k-points): 27 s (bands at 10 k-points) and 31 s (bands at 25 k-points) on 4 vCPUs (AMD EPYC).", "r²SCAN+SOC single point with band energies (12 atoms, 48 k-points, bands at 14 k-points): 24 s on 16 vCPUs (AMD EPYC).", "Together these used 37 vCPU-minutes."]}}